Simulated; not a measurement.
{"formula": "K2MgNp3O12", "space_group": "C2/m", "property": "effective masses", "method": {"name": "r²SCAN without spin–orbit coupling or phonons, as the bare bands' conductivity masses, averaged over each edge's carriers at 300 K", "program": "The DFT code and BoltzTraP2 26.3.1"}, "notes": ["A carrier's mass is the harmonic mean over directions.", "The distance to the next band is the least at one k-point, among the states within 0.1 eV of the edge.", "A density-of-states mass is that of one band with both spins which would hold as many carriers.", "The moments are held in their order, which a real crystal may have lost at 300 K. Another order, even of nearly the same energy, can halve or double a heavy mass.", "Values are capped at 50 mₑ. A heavier mass is only rough, and the interpolation's noise can make it far too light.", "In reality an actinide's 5f bands are much changed by spin–orbit coupling and by correlation, which are left out, so the figures for any edge that is made of them are only a rough guide.", "Coordinates of k are in the reciprocal axes of the conventional cell.", "The remaining notes are on the crystal's structure and ground state.", "A partly filled 5f shell has several states in r²SCAN, and a calculation can end in one that is up to 0.1 eV per atom above the lowest, with another gap and another ranking of the magnetic orders. An order of the 5f electrons can distort a crystal far more here than it really does: in our tests it strained a cubic one by 3.5%.", "The ground state's moments on neptunium are the spins alone, without the orbital moments that spin–orbit coupling brings. The real moments on neptunium, and their order, may be quite different, or they may vanish.", "r²SCAN puts the filled 5f levels of neptunium too high and the empty ones too low, so the real gap may be much wider than r²SCAN's, as it was by 1.5 to 2 eV in our tests of three dioxides.", "The ground state's two gaps alone don't show whether spin–orbit coupling has inverted the bands.", "With spin–orbit coupling a gap in r²SCAN is usually too narrow, unless the bands are inverted, so it needn't be nearer the real one than the gap without.", "r²SCAN can choose the wrong magnetic order, or give one to a crystal that really has none."], "caution": "Some of these results are doubtful; see the notes after them.", "values": {"electron_mass_mₑ": "over 50", "electron_masses_by_direction_mₑ": {"along b": 20, "at 7° from the normal to the ab plane": "over 50", "at 7° from a": "over 50"}, "electron_density_of_states_mass_mₑ": 28, "effective_density_of_conduction_states_at_300_K_per_cm3": 3.7e+21, "conduction_bottom_at": "Γ", "distance_to_the_next_conduction_band_of_its_spin_eV": 0.0, "distance_to_the_conduction_bottom_of_the_other_spin_eV": 0.01, "hole_mass_mₑ": "over 50", "hole_masses_by_direction_mₑ": {"at 23° from the normal to the ab plane": "over 50", "along b": "over 50", "at 2° from [10−1]": "over 50"}, "hole_density_of_states_mass_mₑ": 22, "effective_density_of_valence_states_at_300_K_per_cm3": 2.5e+21, "valence_top_at": "zone-boundary point k = (0, 0, 0.5)", "distance_to_the_next_valence_band_of_its_spin_eV": 0.56, "distance_to_the_valence_top_of_the_other_spin_eV": 0.45}, "structure": {"cell": {"a": 12.595, "b": 7.914, "c": 7.344, "beta": 120.68}, "sites": [["K", "4i", 0.3207, 0, 0.4904], ["Mg", "2a", 0, 0, 0], ["Np", "2c", 0, 0, 0.5], ["Np", "4e", 0.25, 0.25, 0], ["O", "4i", 0.0615, 0, 0.3165], ["O", "4i", 0.3173, 0, 0.0732], ["O", "8j", 0.1309, 0.1854, 0.0634], ["O", "8j", 0.133, 0.1962, 0.6825]], "relaxed_in": "r²SCAN", "starting_structure": "a calculated one from the Alexandria database"}, "ground_state": {"method": "r²SCAN", "program": "dft", "energy_above_hull_meV_per_atom": 76, "magnetic_order": "ferromagnetic", "kind_of_order_is_decided_in_this_method": false}, "notes_on_the_results": {"notes": ["The conduction band comes within 0.02 eV of its bottom at the zone-boundary point k = (1, 0, 0) too.", "Electrons, whose edge lies at Γ: 20.5 mₑ along b, 2400 at 7° from the normal to the ab plane and 10000 at 7° from a, with a harmonic mean of 61. Their band comes within 0.02 eV of that edge at the zone-boundary point k = (1, 0, 0), where the gap counts as direct. Their density-of-states mass, that of one band with both spins which would hold as many carriers as all their valleys do, is 27.9 mₑ. At the edge's own wavevector, the next band of its spin lies 0.08 eV higher. Among the states within 0.1 eV of the edge, that vertical distance falls to zero. The other spin's edge lies about 0.01 eV higher.", "The valence band comes within 0.02 eV of its top at the zone-boundary point k = (1, 0, 0) too.", "Holes, whose edge lies at the zone-boundary point k = (0, 0, 0.5): 840 mₑ at 23° from the normal to the ab plane, 2100 along b and 24000 at 2° from [10−1], with a harmonic mean of 1700. Their band comes within 0.02 eV of that edge at the zone-boundary point k = (1, 0, 0), where the gap counts as direct. Their density-of-states mass, that of one band with both spins which would hold as many carriers as all their valleys do, is 21.6 mₑ. At the edge's own wavevector, the next band of its spin lies 0.74 eV lower. Among the states within 0.1 eV of the edge, that vertical distance falls to about 0.56 eV. The other spin's edge lies about 0.45 eV lower.", "HSE06 puts the conduction bottom at zone-boundary point k = (1, 0, −0.5), so the electrons' masses may differ from these.", "HSE06 puts the valence top at Γ, so the holes' masses may differ from these.", "The gap of these bands, 0.64 eV, is well under HSE06's, 2.84, so their edges may be other states than the real ones, or have other shapes.", "A check of the slopes at some points suggests that the interpolation makes the electrons about 7% too light.", "The remaining notes are on the crystal's structure and ground state.", "The crystal's relaxation moved far from the starting structure.", "The crystal's relaxation began in space group R-3m with 18 atoms in the primitive cell, and didn't keep that symmetry.", "The magnetic order is undecided, since the lowest states are too close to rank with confidence."], "on_the_method": {"known_error": "We have no test on magnets or on bands as narrow as its electrons' and holes', whose masses depend strongly on the functional, and whose real carriers often hop as small polarons."}}, "run_times": {"this_property": ["r²SCAN single point with band energies, 4 runs (18 atoms, 6×6×6 k-mesh, spin-polarised): from 66 s (bands at 55 k-points) to 2.6 min (bands at 320 k-points) on 16 vCPUs (Intel Xeon), summing to 7.9 min.", "BoltzTraP2, band interpolation and Boltzmann transport (18 atoms, 8 bands, 55 irreducible k-points): 4 s on 4 vCPUs (AMD EPYC).", "Together these used 2.1 vCPU-hours."]}}